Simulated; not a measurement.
{"formula": "BiNbO4", "space_group": "I4_1/a", "property": "Seebeck coefficient against doping and temperature", "of": {"carriers": "electrons"}, "method": {"name": "Boltzmann equation at a constant relaxation time, on r²SCAN's bands with spin–orbit coupling", "program": "The DFT code and BoltzTraP2 26.3.1", "known_error": "In our only tests with gaps over 1 eV in r²SCAN, on three oxides and TiCoSb, whose gaps reach 2.2 eV, it fell short of all 14 measured coefficients, typically by a third."}, "notes": ["BoltzTraP2 interpolated the bands from 291 k-points that symmetry leaves distinct, and misses further points near the edges by about 2 meV.", "Each mass is that of one parabolic band with as many electrons and the same conductivity or Seebeck coefficient.", "The values without an axis are for grains of all orientations side by side.", "While one sign of carrier conducts, the coefficient depends on how the relaxation time changes with energy, and not on its length. The second set of values has scattering in proportion to the density of states, which in doped crystals missed measurements by more, nearly always falling short, and sometimes had the wrong sign.", "Doping only moves the Fermi level in the static crystal's bands, which is crude at 10²¹ per cm³. Phonon drag and polarons are left out, and whether the crystal can be so doped or so heated isn't calculated.", "The remaining notes are on the crystal's structure and ground state.", "With spin–orbit coupling a gap in r²SCAN is usually too narrow, so it needn't be nearer the real one than the gap without."], "caution": "Some of these results are doubtful; see the notes after them.", "structure": {"origin_choice": 2, "cell": {"a": 5.322, "c": 11.342}, "sites": [["Bi", "4a", 0, 0.25, 0.125], ["Nb", "4b", 0, 0.25, 0.625], ["O", "16f", 0.1703, 0.0058, 0.7129]], "relaxed_in": "r²SCAN", "starting_structure": "a calculated one from the Open Quantum Materials Database"}, "values": {"net_doping_per_cm3": [1e+18, 1e+19, 1e+20, 1e+21], "seebeck_coefficient_microvolt_per_K": {"300 K": [-743, -545, -347, -152], "600 K": [-801, -602, -404, -206], "900 K": [-833, -634, -436, -238]}, "seebeck_coefficient_with_scattering_by_density_of_states_microvolt_per_K": {"300 K": [-709, -511, -315, -134], "600 K": [-790, -591, -393, -200], "900 K": [-835, -636, -438, -243]}, "seebeck_coefficient_by_axis_microvolt_per_K": {"a": {"300 K": [-740, -542, -344, -148], "600 K": [-796, -597, -399, -201], "900 K": [-829, -631, -432, -234]}, "c": {"300 K": [-791, -593, -396, -208], "600 K": [-847, -649, -450, -249], "900 K": [-861, -663, -464, -262]}}, "conductivity_over_relaxation_time_1e18_per_ohm_m_s": {"300 K": [0.012, 0.12, 1.2, 11], "600 K": [0.0095, 0.094, 0.94, 8.8], "900 K": [0.0079, 0.079, 0.78, 7.5]}, "conductivity_over_relaxation_time_by_axis_1e18_per_ohm_m_s": {"a": {"300 K": [0.017, 0.17, 1.7, 16], "600 K": [0.013, 0.13, 1.3, 12], "900 K": [0.01, 0.1, 1.0, 9.8]}, "c": {"300 K": [0.0025, 0.025, 0.25, 2.6], "600 K": [0.0028, 0.028, 0.28, 2.9], "900 K": [0.0028, 0.028, 0.28, 2.8]}}, "fermi_level_above_the_conduction_band_bottom_eV": {"300 K": [-0.17, -0.11, -0.05, 0.02], "600 K": [-0.38, -0.27, -0.15, -0.02], "900 K": [-0.62, -0.44, -0.26, -0.07]}, "conductivity_mass_in_electron_masses": {"300 K": [2.3, 2.3, 2.3, 2.5], "600 K": [3.0, 3.0, 3.0, 3.2], "900 K": [3.6, 3.6, 3.6, 3.8]}, "seebeck_mass_in_electron_masses": {"300 K": [6.9, 6.9, 6.9, 6.2], "600 K": [5.4, 5.4, 5.4, 5.1], "900 K": [4.6, 4.6, 4.6, 4.4]}, "highest_power_factor_over_relaxation_time_1e10_W_per_m_K2_s": {"300 K": 27, "600 K": 37, "900 K": 42}, "doping_at_that_power_factor_per_cm3": {"300 K": 7e+20, "600 K": 1e+21, "900 K": 1e+21}, "seebeck_coefficient_at_that_power_factor_microvolt_per_K": {"300 K": -181, "600 K": -206, "900 K": -238}, "gap_of_these_bands_eV": 2.96}, "ground_state": {"method": "r²SCAN", "program": "dft", "energy_above_hull_meV_per_atom": 25, "magnetic_order": "none"}, "notes_on_the_results": {"notes": ["The bands have a gap of 2.96 eV, against a gap of 3.24 eV without spin–orbit coupling.", "Within 0.3 eV of their bottom, the conduction bands have minima at a point near k = (0.5, 0.08, 0.01) (4 valleys) and at a point near k = (0.07, 0.54, 0.04) (4 valleys, 0.17 eV higher). Here k is in the reciprocal axes of the conventional cell. Valleys with a barrier of under 15 meV between them count as one.", "The highest power factor is sought among the dopings of 10¹⁷ to 10²¹ per cm³ that give the coefficient the carriers' own sign, and leave the Fermi level within 0.5 eV of the gap. At 600 and 900 K it is still rising at one of those limits.", "The remaining notes are on the crystal's structure and ground state.", "The crystal lies 25 meV per atom above another structure of this formula, a measured one (COD 1532718) in space group Pnna.", "Without spin–orbit coupling, a wide gap in r²SCAN of an oxide of Bi is typically within about 10% of the measured edge of absorption."]}, "run_times": {"this_property": ["r²SCAN+SOC single point with band energies, 3 runs (12 atoms, 75 k-points): from 10 s (bands at 83 k-points) to 61 s (bands at 209 k-points) on 16 vCPUs, summing to 85 s.", "BoltzTraP2, band interpolation and Boltzmann transport (12 atoms, 8 bands, 291 irreducible k-points): 6 s on 4 vCPUs (Intel Xeon).", "BoltzTraP2, band interpolation and search for valleys (12 atoms, 8 bands, 291 irreducible k-points): 3 s on 4 vCPUs (Intel Xeon).", "Together these used 23 vCPU-minutes."]}}